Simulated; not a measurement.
{"formula": "Sr4AlNbO8", "space_group": "P2_1/c", "property": "point defect", "of": {"defect": "Pr on Sr's site", "site": ["Sr", "4e", 0.2115, 0.2205, 0.5463]}, "method": {"name": "HSE06 supercell at one k-point, with the atoms held where r²SCAN left them after a search in PBEsol, and corrected for its size, with the 4f electrons of Pr held in the core, as many as Pr³⁺ has", "program": "VASP 6.6.1, with our DFT code for the band gap and the permittivities, and pydefect 0.10.1 for the correction", "known_error": "This sort of defect wasn't checked systematically, but donors' levels deeper than 0.1 eV were 0.3 eV from measured ones on average, and anion vacancies' 0.5 eV; any level at which the 4f shell of Pr gains or loses an electron is missing, and so is any charge that needs one."}, "notes": ["Only the nearest neighbours are listed, so longer bonds may be left out.", "In such a compound of Nb, HSE06's gap may be too wide as well as too narrow, and the levels' depths err with it.", "The remaining notes are on the crystal's structure and ground state.", "In a wide-gap oxide of Ti, V, Nb, Ta, Mo or W, the gap in r²SCAN is typically 0 to 15% below the measured edge of absorption, by our tests."], "caution": "Some of these results are doubtful; see the notes after them.", "values": {"host_band_gap_eV": 4.61, "stable_charges": [1, 0], "further_charges_may_be_stable": true, "transition_levels": [{"charges": "+1/0", "above_valence_band_eV": 4.14, "below_conduction_band_eV": 0.47}]}, "structure": {"cell": {"a": 7.175, "b": 5.821, "c": 19.715, "beta": 97.55}, "sites": [["Sr", "4e", 0.0019, 0.2499, 0.3651], ["Sr", "4e", 0.2115, 0.2205, 0.5463], ["Sr", "4e", 0.3611, 0.7162, 0.7906], ["Sr", "4e", 0.4738, 0.7516, 0.0966], ["Al", "4e", 0.2321, 0.7163, 0.4428], ["Nb", "4e", 0.1609, 0.2406, 0.7111], ["O", "4e", 0.0026, 0.5108, 0.7442], ["O", "4e", 0.049, 0.7099, 0.8747], ["O", "4e", 0.1604, 0.699, 0.0219], ["O", "4e", 0.2526, 0.0844, 0.9431], ["O", "4e", 0.2885, 0.0333, 0.1617], ["O", "4e", 0.2964, 0.5097, 0.1786], ["O", "4e", 0.3212, 0.2239, 0.2948], ["O", "4e", 0.439, 0.6589, 0.9216]], "relaxed_in": "r²SCAN", "starting_structure": "a calculated one from the Materials Project"}, "ground_state": {"method": "r²SCAN", "program": "our DFT code", "energy_above_hull_meV_per_atom": 5, "magnetic_order": "none"}, "notes_on_the_results": {"notes": ["Charges from +1 to −1 were calculated, in a supercell of 112 atoms whose images lie 9.2 Å apart. There, at one mean-value k-point, away from Γ, VASP relaxed twelve defect structures with PBEsol, and then, with r²SCAN, the best at each charge that the defect held. A relaxation stops, often at its first step in the second functional, once it is predicted to gain under 4 meV more in the first or 8 meV in the second, and that gain is counted. One that runs out of steps may have up to 50 meV left. The size correction (after Kumagai and Oba) uses a static permittivity of 16 to 43 by axis. Of three sites it is on the one that is lowest at a charge of +1, by 0.15 and 0.55 eV in PBEsol. Its other charges were started only there, and on another site its levels may differ. Of the four sites that Sr has, only three were calculated.", "VASP then ran HSE06 on two of the defect's structures and on the perfect cell, with the atoms held. Those are the states that were stable in r²SCAN or might become so, and the hybrid hasn't tested any other charge. The valence-band top is the perfect cell's highest level, moved by r²SCAN's step from its k-point to the true top, and the gap of 4.6 eV is HSE06's by our DFT code.", "As the Fermi level rises through the gap, the defect's charge goes from +1 to 0. (+1/0) lies 4.14 eV above the valence-band top and 0.47 eV below the conduction-band bottom. No negative state was found to be stable in the gap (but no starting structure put a second electron into the first one's distortion).", "Counting from the valence-band top, the study from r²SCAN's energies, in the same gap, has (+1/0) at 3.88 eV. That study's energy at a charge of 0 isn't plain r²SCAN's, whose self-interaction tends to spread a carrier. The trapped electron's energy is taken from its orbital, as calculated in the same structure without that carrier. Not all of that study's levels are settled.", "At a charge of +1, it has 6 O at 2.31 to 2.78 Å, where Sr had 6 O at 2.38 to 2.83 Å. At a charge of 0, with one unpaired electron and 70% of the atoms' spin on three Nb, it has 7 O at 2.33 to 2.82 Å, where Sr had 7 O at 2.38 to 2.92 Å.", "At a charge of 0 a carrier has a wide orbital, which in so small a cell gains up to 0.08 eV too much by exchange with itself, so it may be bound that much less. With self-interaction taken out, the study in r²SCAN traps an electron 0.72 eV from the conduction-band bottom, at a charge of 0. Methods can differ by half an eV or more on such a carrier, even on one structure.", "The 4f electrons of Pr are held in the core, so any band edge, level or trapping that they would bring is left out. At a charge of −1 the extra electrons spread widely from each of the search's usual starting structures that settled in PBEsol, whose conduction band lies too low. So four distorted starting structures were relaxed again at a k-point where that band lies 0.32 eV higher. None gave a settled structure with those electrons localised in the gap. A DX centre isn't ruled out."]}, "run_times": {"this_property": ["Our DFT code, r²SCAN single point (56 atoms, 12 k-points): 9 s on 16 vCPUs (AMD EPYC).", "Our DFT code, HSE06 single point with band energies (56 atoms, 8 k-points, bands at 1 k-point): 3.5 min on 32 vCPUs (Intel Xeon).", "Our DFT code, r²SCAN single point with band energies (56 atoms, 24 k-points, bands at 4 k-points): 17 s on 16 vCPUs (AMD EPYC).", "Our DFT code, r²SCAN DFPT Γ-point phonons, permittivity and Born charges with their ground state (56 atoms, 12 k-points, further k-points of its own for the field's response): 4.1 min on 16 vCPUs (AMD EPYC).", "pydefect, finite-size charge corrections, 16 runs: 2 to 3 s each on 4 vCPUs, summing to 41 s.", "Its runs, timed or not, include those on the perfect crystal, and the semilocal search for the defect's structures."]}}